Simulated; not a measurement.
{"formula": "Mg7Ag3", "space_group": "C2/m", "property": "plasma frequency and Fermi velocity", "method": {"name": "r²SCAN", "program": "The DFT code and BoltzTraP2 26.3.1", "known_error": "In our tests on 28 metals, its plasma frequencies missed the measured ones by 13% in the median and were mostly too high, most of all in the magnets Fe and FeSn, at 1.7 and 2.6 times the measured."}, "notes": ["BoltzTraP2 interpolated the bands from 2300 irreducible k-points. The sums over the Fermi surface are at 300 K, without spin–orbit coupling. The plasma frequency is Drude's, unscreened. All electrons are taken to have one mean free path λ, which isn't calculated. Correlations that make electrons heavier are left out."], "caution": "The crystal's structure or ground state is in some doubt; see the notes after the results.", "structure": {"cell": {"a": 14.498, "b": 4.734, "c": 5.929, "beta": 105.51}, "sites": [["Mg", "2a", 0, 0, 0], ["Mg", "4i", 0.1991, 0, 0.6955], ["Mg", "4i", 0.3796, 0, 0.0994], ["Mg", "4i", 0.4039, 0, 0.6169], ["Ag", "2c", 0, 0, 0.5], ["Ag", "4i", 0.1945, 0, 0.2099]], "relaxed_in": "r²SCAN", "starting_structure": "a calculated one from the Alexandria database"}, "values": {"plasma_frequency_eV": 6.32, "rms_fermi_velocity_1e5_m_per_s": 10.7, "resistivity_times_mean_free_path_1e-16_ohm_m2": 14.0, "lowest_plasma_frequency_eV": 6.04, "highest_plasma_frequency_eV": 6.79, "resistivity_times_mean_free_path_along_best_axis_1e-16_ohm_m2": 12.3, "resistivity_times_mean_free_path_along_worst_axis_1e-16_ohm_m2": 15.5}, "ground_state": {"method": "r²SCAN", "program": "dft", "energy_above_hull_meV_per_atom": 22, "magnetic_order": "none"}, "notes_on_the_results": {"notes": ["The plasma frequency is 6.79 eV along b, 6.11 at 18° from c and 6.04 at 18° from the normal to the bc plane, with a root mean square of 6.32. On their own k-mesh, these sums have 0.26 states per eV and atom at the Fermi level.", "The resistivity times λ is 12.3 × 10⁻¹⁶ Ω m² along b, 14.5 at 7° from c and 15.5 at 7° from the normal to the bc plane, with a harmonic mean of 14.0.", "The remaining notes are on the crystal's structure and ground state.", "Learned potentials relaxed some other structures of this formula and put them higher, and DFT didn't calculate them, so one may still be lower."]}, "run_times": {"this_property": ["r²SCAN single point with band energies, 8 runs (10 atoms, 243 k-points): from 10 s (bands at 109 k-points) to 26 s (bands at 1,150 k-points) on 16 vCPUs (AMD EPYC), summing to 2.3 min.", "BoltzTraP2, band interpolation and Boltzmann transport, 4 runs (10 atoms, 6 bands): from 10 s (109 irreducible k-points) to 34 s (2,300 irreducible k-points) on 4 vCPUs (AMD EPYC), summing to 67 s.", "Together these used 41 vCPU-minutes."]}}